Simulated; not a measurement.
{"formula": "MnSb4Se7", "space_group": "Cm", "property": "magnetic ordering temperature, exchange couplings and magnons", "method": {"name": "r²SCAN+rVV10 fit to collinear orders' energies, with a classical Monte Carlo", "program": "The DFT code and UppASD 6.0.2", "known_error": "On insulators in our tests, it came within a quarter of the measured ordering temperature for 8 of 17, and was mostly too high."}, "notes": ["These values belong to the calculated collinear order, which may well not be the real one, and another order would have others.", "The couplings are from the energies of collinear orders, with the relaxed crystal held. 10 runs were made, in cells of up to 24 atoms. The k-meshes have 32 to 40 points.", "The model leaves out anisotropy, which can hold a collinear order against a small gain.", "The Curie–Weiss temperature is much rougher than an ordering temperature, and can have the wrong sign where couplings compete.", "A coupling's neighbours are the number of such pairs that an atom of its first site has, on average.", "With the same couplings, quantum spins S would have mean-field and Curie–Weiss temperatures (S + 1)/S times as large as these classical ones.", "For Cr, Mn, Fe and Ni, r²SCAN's couplings are about 1.2 to 2.2 times too strong (judging by Alaei et al., arXiv:2504.15764). Classical spins order too low, which partly hides that in the temperature.", "The values leave out spin–orbit coupling.", "The remaining notes are on the crystal's structure and ground state.", "A non-collinear magnetic order, of which none was calculated, may be lower.", "Without a U, the gap in r²SCAN+rVV10 of a compound with moments on an open d shell can be several times too narrow.", "With spin–orbit coupling a gap in r²SCAN+rVV10 is usually too narrow, so it needn't be nearer the real one than the gap without.", "r²SCAN+rVV10 can choose the wrong magnetic order, or give one to a crystal that really has none."], "caution": "Some of these results are doubtful; see the notes after them.", "structure": {"cell": {"a": 13.279, "b": 4.002, "c": 12.517, "beta": 103.85}, "sites": [["Mn", "2a", 0, 0, 0], ["Sb", "2a", 0.1147, 0, 0.4419], ["Sb", "2a", 0.2627, 0, 0.8632], ["Sb", "2a", 0.4195, 0, 0.5733], ["Sb", "2a", 0.7468, 0, 0.1614], ["Se", "2a", 0.0771, 0, 0.6413], ["Se", "2a", 0.1196, 0, 0.1985], ["Se", "2a", 0.3836, 0, 0.0632], ["Se", "2a", 0.4634, 0, 0.3776], ["Se", "2a", 0.6294, 0, 0.9592], ["Se", "2a", 0.7768, 0, 0.4673], ["Se", "2a", 0.8795, 0, 0.803]], "relaxed_in": "r²SCAN+rVV10", "starting_structure": "a calculated one from the Alexandria database"}, "values": {"neel_temperature_K": null, "mean_field_temperature_K": null, "curie_weiss_temperature_K": -75, "model_keeps_the_order": false, "magnon_bandwidth_meV": null, "mean_spins_with_what_they_induce_μB": {"Mn": 5.0}, "chief_couplings": [{"pair": "Mn–Mn", "distance_Å": 4.0, "neighbours": 2, "spins": "parallel", "J_meV": -2.83}, {"pair": "Mn–Mn", "distance_Å": 6.93, "neighbours": 4, "spins": "opposed", "J_meV": -3.43}]}, "ground_state": {"method": "r²SCAN+rVV10", "program": "dft", "energy_above_hull_meV_per_atom": 21, "magnetic_order": "antiferromagnetic"}, "notes_on_the_results": {"notes": ["They are fitted to E = −Σ J e·e over pairs of unit vectors, so a positive J favours parallel spins. There are 3 couplings, out to 12.5 Å, which take in those of longer bonds. Of the couplings, 1 is too small to tell from none, and taken as none. The fit has no separate term for one bond within that reach, at 8.00 Å, so its coupling is either missing or taken in by others. The model lacks a coupling between spins two steps apart along a row of neighbours, at 8.0 Å, which no order in a merely doubled cell can show. The fit misses the energies by 0.39 meV per spin, where those energies span 14 meV per spin. So large a misfit could hide weak couplings that matter, so the results are rough.", "All of one atom's couplings add up to: Mn +8.08 meV. In such a sum each counts as positive where it favours this order. In the model, parallel spins lie 14 meV per spin above this order, with the structure held.", "Cooled in UppASD, the model ends in a spiral or canted state, 0.87 meV per spin below this order. That gain is 17.7% of the cooled state's energy. In that state the Mn–Mn pairs at 4.00 Å that are parallel in this order have a mean cosine of −0.26, and the Mn–Mn pairs at 6.93 Å that are opposed in this order have a mean cosine of −0.61.", "In a classical Monte Carlo (UppASD) the cooled state orders at 11 K, against 38 K in mean field. Since that state isn't the collinear order that was calculated, neither of its temperatures is given as a value. In one direction its order has next to no stiffness, since its layers or chains are hardly coupled or since couplings cancel, and a lone layer or chain of such spins never quite orders. So the Monte Carlo's figure is only an estimate: the temperature at which the order spreads across the finite sample that was simulated, or across one of its layers. Whether and where the real crystal orders would depend on its anisotropy and on quantum fluctuations, which are left out.", "The remaining notes are on the crystal's structure and ground state.", "The ground state's band edges weren't searched for again with spin–orbit coupling, so its gap with that may be too wide."]}, "run_times": {"this_property": ["r²SCAN+rVV10 single point, 10 runs (24 atoms, spin-polarised): from 20 s to 36 s (both of those: 40 k-points) on 16 vCPUs (AMD EPYC), summing to 4.5 min.", "UppASD, classical Heisenberg Monte Carlo temperature scan with the model's ground state (2 spins and 6 couplings per cell, supercells of some thousands of spins): 82 s on 16 vCPUs (AMD EPYC).", "Together these used 94 vCPU-minutes."]}}